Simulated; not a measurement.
{"formula": "Tl8HfMo6O24", "space_group": "C2/m", "property": "effective masses", "method": {"name": "r²SCAN without spin–orbit coupling or phonons, as the bare bands' conductivity masses, averaged over each edge's carriers at 300 K", "program": "The DFT code and BoltzTraP2 26.3.1"}, "notes": ["A carrier's mass is the harmonic mean over directions.", "The distance to the next band is the least at one k-point, among the states within 0.1 eV of the edge.", "Spin–orbit coupling on its heavy atoms can change the masses markedly.", "Coordinates of k are in the reciprocal axes of the conventional cell.", "The remaining notes are on the crystal's structure and ground state.", "In a wide-gap oxide of Ti, V, Nb, Ta, Mo or W, the gap in r²SCAN is typically 0 to 15% below the measured edge of absorption, by our tests.", "With spin–orbit coupling a gap in r²SCAN is usually too narrow, so it needn't be nearer the real one than the gap without."], "caution": "Some of these results are doubtful; see the notes after them.", "structure": {"cell": {"a": 9.955, "b": 18.965, "c": 7.873, "beta": 108.49}, "sites": [["Tl", "4g", 0, 0.3351, 0], ["Tl", "4i", 0.2203, 0, 0.1485], ["Tl", "8j", 0.1898, 0.3238, 0.6071], ["Hf", "2c", 0, 0, 0.5], ["Mo", "4i", 0.3895, 0, 0.7152], ["Mo", "8j", 0.1021, 0.157, 0.795], ["O", "4i", 0.2176, 0, 0.5373], ["O", "4i", 0.3501, 0, 0.9164], ["O", "8j", 0.0096, 0.4256, 0.2979], ["O", "8j", 0.0139, 0.229, 0.2644], ["O", "8j", 0.0141, 0.0757, 0.6939], ["O", "8j", 0.1747, 0.1475, 0.0284], ["O", "8j", 0.2399, 0.1751, 0.7086]], "relaxed_in": "r²SCAN", "starting_structure": "a calculated one from the Materials Project"}, "values": {"electron_mass_mₑ": 4.9, "electron_masses_by_direction_mₑ": {"at 15° from the normal to the bc plane": 3.8, "along b": 4.4, "at 15° from c": 8.6}, "electron_density_of_states_mass_mₑ": 4.9, "effective_density_of_conduction_states_at_300_K_per_cm3": 2.7e+20, "conduction_bottom_at": "zone-boundary point k = (0, 1, 0.5)", "distance_to_the_next_conduction_band_eV": 0.01, "hole_mass_mₑ": 4.4, "hole_masses_by_direction_mₑ": {"at 3° from the normal to the bc plane": 2.3, "at 3° from c": 7.6, "along b": 8.9}, "hole_density_of_states_mass_mₑ": 4.3, "effective_density_of_valence_states_at_300_K_per_cm3": 2.3e+20, "valence_top_at": "zone-boundary point k = (0, 1, 0.5)", "distance_to_the_next_valence_band_eV": 0.02}, "ground_state": {"method": "r²SCAN", "program": "dft", "energy_above_hull_meV_per_atom": 0, "magnetic_order": "none"}, "notes_on_the_results": {"notes": ["The remaining notes are on the crystal's structure and ground state.", "The ground state's band edges weren't searched for again with spin–orbit coupling, so its gap with that may be too wide."], "on_the_method": {"known_error": "We have no test on bands as narrow as its electrons' and holes', whose masses depend strongly on the functional, and whose real carriers often hop as small polarons."}}, "run_times": {"this_property": ["r²SCAN single point with band energies, 6 runs (39 atoms, 20 k-points): from 8 s (bands at 1 k-point) to 2.2 min (bands at 320 k-points) on 16 vCPUs (AMD EPYC), summing to 6.8 min.", "BoltzTraP2, band interpolation and Boltzmann transport (39 atoms, 14 bands, 337 irreducible k-points): 8 s on 4 vCPUs (AMD EPYC).", "Together these used 1.8 vCPU-hours."]}}